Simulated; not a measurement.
{"formula": "Sc4Te5S", "space_group": "C2/m", "property": "plasma frequency and Fermi velocity", "method": {"name": "r²SCAN+rVV10", "program": "The DFT code and BoltzTraP2 26.3.1", "known_error": "In our tests on 28 metals, its plasma frequencies missed the measured ones by 13% in the median and were mostly too high, most of all in the magnets Fe and FeSn, at 1.7 and 2.6 times the measured."}, "notes": ["BoltzTraP2 interpolated the bands from 4730 irreducible k-points. The sums over the Fermi surface are at 300 K, without spin–orbit coupling. The plasma frequency is Drude's, unscreened. All electrons are taken to have one mean free path λ, which isn't calculated. Correlations that make electrons heavier are left out."], "caution": "Some of these results are doubtful; see the notes after them.", "structure": {"cell": {"a": 17.528, "b": 3.977, "c": 8.124, "beta": 102.8}, "sites": [["Sc", "4i", 0.1618, 0, 0.5834], ["Sc", "4i", 0.4986, 0, 0.2582], ["Te", "2a", 0, 0, 0], ["Te", "4i", 0.3338, 0, 0.6741], ["Te", "4i", 0.3352, 0, 0.1658], ["S", "2c", 0, 0, 0.5]], "relaxed_in": "r²SCAN+rVV10", "starting_structure": "a calculated one from the Alexandria database"}, "values": {"plasma_frequency_eV": 1.49, "rms_fermi_velocity_1e5_m_per_s": 3.49, "resistivity_times_mean_free_path_1e-16_ohm_m2": 82.1, "lowest_plasma_frequency_eV": 1.21, "highest_plasma_frequency_eV": 1.8, "resistivity_times_mean_free_path_along_best_axis_1e-16_ohm_m2": 61.7, "resistivity_times_mean_free_path_along_worst_axis_1e-16_ohm_m2": 104}, "ground_state": {"method": "r²SCAN+rVV10", "program": "dft", "energy_above_hull_meV_per_atom": 108, "magnetic_order": "none"}, "notes_on_the_results": {"notes": ["The plasma frequency is 1.80 eV along b, 1.42 along c and 1.21 normal to the bc plane, with a root mean square of 1.49.", "The resistivity times λ is 61.7 × 10⁻¹⁶ Ω m² along b, 93.4 at 3° from the normal to the ab plane and 104 at 3° from a, with a harmonic mean of 82.1.", "In this method it has few carriers, whose number rests on a slight overlap of the bands, so these figures are only rough."]}, "run_times": {"this_property": ["r²SCAN+rVV10 single point with band energies, 11 runs (10 atoms, 160 k-points): from 11 s (bands at 82 k-points) to 1.8 min (bands at 1,577 k-points) on 16 vCPUs, summing to 5.8 min.", "BoltzTraP2, band interpolation and Boltzmann transport, 4 runs (10 atoms, 4 bands): from 2 s (82 irreducible k-points) to 13 s (1,796 irreducible k-points) on 4 vCPUs (AMD EPYC), summing to 21 s.", "BoltzTraP2, band interpolation and Boltzmann transport (10 atoms, 4 bands, 4,730 irreducible k-points): 45 s on 32 vCPUs (Intel Xeon).", "Together these used 2.0 vCPU-hours."]}}